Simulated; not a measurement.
{"formula": "MgZrIn", "space_group": "Amm2", "property": "plasma frequency and Fermi velocity", "method": {"name": "r²SCAN", "program": "The DFT code and BoltzTraP2 26.3.1", "known_error": "In our tests on 28 metals, its plasma frequencies missed the measured ones by 13% in the median and were mostly too high, most of all in the magnets Fe and FeSn, at 1.7 and 2.6 times the measured."}, "notes": ["BoltzTraP2 interpolated the bands from 285 irreducible k-points. The sums over the Fermi surface are at 300 K, without spin–orbit coupling. The plasma frequency is Drude's, unscreened. All electrons are taken to have one mean free path λ, which isn't calculated. Correlations that make electrons heavier are left out."], "values": {"plasma_frequency_eV": 3.52, "rms_fermi_velocity_1e5_m_per_s": 5.29, "resistivity_times_mean_free_path_1e-16_ohm_m2": 21.8, "lowest_plasma_frequency_eV": 2.78, "highest_plasma_frequency_eV": 4.42, "resistivity_times_mean_free_path_along_best_axis_1e-16_ohm_m2": 13.6, "resistivity_times_mean_free_path_along_worst_axis_1e-16_ohm_m2": 35.3}, "structure": {"cell": {"a": 4.542, "b": 4.192, "c": 13.746}, "sites": [["Mg", "2a", 0, 0, 0], ["Mg", "2a", 0, 0, 0.3287], ["Zr", "2b", 0.5, 0, 0.1594], ["Zr", "2b", 0.5, 0, 0.8364], ["In", "2a", 0, 0, 0.6757], ["In", "2b", 0.5, 0, 0.494]], "relaxed_in": "r²SCAN", "starting_structure": "a calculated one from the Open Quantum Materials Database"}, "ground_state": {"method": "r²SCAN", "program": "dft", "energy_above_hull_meV_per_atom": 21, "magnetic_order": "none"}, "notes_on_the_results": {"notes": ["The plasma frequency is 4.42 eV along b, 3.14 along c and 2.78 along a, with a root mean square of 3.52. On their own k-mesh, these sums have 0.37 states per eV and atom at the Fermi level.", "The resistivity times λ is 13.6 × 10⁻¹⁶ Ω m² along b, 27.9 along c and 35.3 along a, with a harmonic mean of 21.8."]}, "run_times": {"this_property": ["r²SCAN single point with band energies (6 atoms, 420 k-points, bands at 116 k-points): 20 s on 4 vCPUs (AMD EPYC).", "r²SCAN single point with band energies, 2 runs (6 atoms, 420 k-points): 10 s (bands at 285 k-points) and 14 s (bands at 320 k-points) on 16 vCPUs (AMD EPYC).", "BoltzTraP2, band interpolation and Boltzmann transport, 2 runs (6 atoms, 5 bands): 5 s (116 irreducible k-points) and 6 s (285 irreducible k-points) on 4 vCPUs (AMD EPYC).", "Together these used 8.5 vCPU-minutes."]}}